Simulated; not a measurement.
{"formula": "Sr4AuBi2", "space_group": "R-3m", "property": "relaxed structure and formation energy", "method": {"name": "r²SCAN+rVV10", "program": "our DFT code"}, "notes": ["A learned potential took the relaxation's first steps, and DFT finished it. No distortion of lower symmetry was looked for, except any that an order of spins or orbitals brings, so the crystal may be unstable against one.", "The values with spin–orbit coupling rest on a further run, with no atom moved. All the others leave it out. In our tests on six compounds, our DFT code and VASP differed by 0.01 eV per atom on average in the coupling's effect on the formation energy.", "The hull is built from a list of measured and predicted phases of these elements, in the same method. Most of those were relaxed by a learned potential and then loosely by DFT, which in a few left the potential's cell as it was.", "In our tests the cohesive energies of 22 transition metals missed by 0.4 eV per atom on average, and a compound carries its elements' errors in proportion.", "Without spin–orbit coupling, which lowers free atoms of Tl, Pb, Bi and Po, the cohesive energy is too high.", "The states at the Fermi level are averaged over about 0.1 eV.", "A label such as Sr1 counts that element's sites, in the structure's order.", "The formation energy is relative to fcc Sr (ferromagnetic in r²SCAN+rVV10, unlike the real metal; the moments lower that metal by about 8 meV per Sr atom), fcc Au and rhombohedral Bi.", "Our list of phases has no other structure of this formula, so none was compared."], "structure": {"cell": {"a": 5.598, "c": 27.554}, "sites": [["Sr", "6c", 0, 0, 0.1213], ["Sr", "6c", 0, 0, 0.3708], ["Au", "3a", 0, 0, 0], ["Bi", "6c", 0, 0, 0.2458]], "relaxed_in": "r²SCAN+rVV10", "before_relaxation": {"source": "a calculated one from the Alexandria database", "space_group": "R-3m", "cell": {"a": 5.677, "c": 27.926}, "sites": [["Sr", "6c", 0, 0, 0.121], ["Sr", "6c", 0, 0, 0.3706], ["Au", "3a", 0, 0, 0], ["Bi", "6c", 0, 0, 0.2454]]}}, "values": {"formation_energy_eV_per_atom": -0.94, "energy_above_hull_meV_per_atom": 96, "cohesive_energy_eV_per_atom": 3.32, "band_gap_eV": 0.0, "states_at_fermi_level_per_eV_per_atom": 0.49, "unenhanced_sommerfeld_coefficient_mJ_per_K2_per_mol_of_atoms": 1.16, "density_g_per_cm3": 6.43, "volume_Å3_per_atom": 35.61, "magnetic_order": "none", "formation_energy_with_spin_orbit_eV_per_atom": -0.922, "band_gap_with_spin_orbit_eV": 0.0, "states_at_fermi_level_with_spin_orbit_per_eV_per_atom": 0.58, "dimensions_of_bonding": 3, "is_polar": false, "nearest_neighbours_Å": {"Sr–Au": 3.34, "Sr–Bi": 3.36}, "neighbours": {"Sr1": "1 Au at 3.34 Å, 4 Bi (3 at 3.36 and 1 at 3.43 Å) and 6 Sr (3 at 3.97 and 3 at 4.09 Å)", "Sr2": "3 Au at 3.39 Å, 4 Bi (1 at 3.45 and 3 at 3.51 Å) and 6 Sr (3 at 3.84 and 3 at 3.97 Å)", "Au": "8 Sr (2 at 3.34 and 6 at 3.39 Å) [cube]", "Bi": "8 Sr at 3.36 to 3.51 Å"}, "lowest_mixture_of_other_formulas": [{"formula": "Sr5AuBi3", "space_group": "P6_3/mcm", "share_of_atoms": 0.429, "formation_energy_eV_per_atom": -1.093, "structure_is_from": "our own calculations"}, {"formula": "Sr5Bi3", "space_group": "P6_3/mcm", "share_of_atoms": 0.381, "formation_energy_eV_per_atom": -1.096, "structure_is_from": "the Materials Project"}, {"formula": "SrAu", "space_group": "P2_1/m", "share_of_atoms": 0.191, "formation_energy_eV_per_atom": -0.783, "structure_is_from": "the Materials Project"}], "energy_above_that_mixture_meV_per_atom": 96}, "notes_on_the_results": {"notes": ["No moments survive from a start with parallel spins."], "on_the_method": {"known_error": "On compounds with a large volume per atom in our tests, it missed measured formation enthalpies by 0.06 eV per atom and volumes by 1.7% on average. Its competing phases and elements may have used any of our builds. Put on one zero, their energies agreed within 0.13 meV per atom in nine of ten, but about one magnetic run in fifty ended in another state."}}, "run_times": {"relaxation_and_ground_state": ["The learned potential PET-MAD, first guess at the structure, which DFT may not use (7 atoms): 13 s on 4 vCPUs (AMD EPYC).", "Our DFT code, r²SCAN+rVV10 single point, 3 runs (7 atoms): from 10 s (196 k-points, light settings) to 18 s (196 k-points, spin-polarised, light settings) on 4 vCPUs (Intel Xeon), summing to 46 s.", "Our DFT code, r²SCAN+rVV10 relaxation, 2 runs (7 atoms): 13 s (392 k-points, 3 steps) and 17 s (196 k-points, 5 steps) on 16 vCPUs (Intel Xeon).", "Our DFT code, r²SCAN+rVV10 single point with band energies (7 atoms, 196 k-points, bands at 98 k-points): 9 s on 16 vCPUs (Intel Xeon).", "Our DFT code, r²SCAN+rVV10 single point with density of states (7 atoms, 108 k-points, 864-point k-mesh for the density of states): 8 s on 16 vCPUs (Intel Xeon).", "Our DFT code, r²SCAN+rVV10+SOC single point with density of states (7 atoms, 108 k-points, 864-point k-mesh for the density of states): 23 s on 16 vCPUs (Intel Xeon).", "Together these used 23 vCPU-minutes."]}}